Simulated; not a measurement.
{"series": "Ions by the loss of C4H6 from Rh(C4H6)X, in the gas", "what_changes": "the ligand X", "about": "These values are gathered from the members' own records, and the series may have further members that aren't given here. A pair of members is compared in the methods that have both. The methods disagree on it if two put it in opposite orders, each by more than any stated margin, and it's otherwise too close to tell if one is within that margin. Signs are counted likewise. A percentage is null where the mean size is within the margin. Agreement between methods doesn't show that they're right.", "quantities": [{"quantity": "the threshold at 0 K of dissociative ionisation, in eV", "methods_and_checks": ["A threshold is the least energy that an electron has to bring for the parts at rest, with no barrier or resonance calculated, and a negative one means that the step gives out energy. Single points in PySCF, in a triple-zeta basis with diffuse functions (quadruple zeta for CCSD(T)), on ωB97X-D3(BJ) structures, with a shared spin–orbit shift and, unless the value is vertical, zero-point energy. A member may never have been made. Each ion has the lowest form that any start reached. Other isomers weren't searched for, and may lie lower. The check that follows covers only the members that are marked as within it. On 16 measured thresholds of dissociative ionisation (of halomethanes, three hydrides and three carbonyls), ωB97M-V is off by a mean of 0.25 eV (2.1%), which passes the limit of 3% that was set beforehand, as do its trends."], "members": [{"member": "e⁻ + RhCp(C4H6) → RhCp⁺ + 1,3-C4H6 + 2 e⁻ (X = Cp)", "ωB97M-V": 9.62, "PBE0-D3(BJ)": 9.82, "r²SCAN-D4": 10.01, "B2GP-PLYP-D3(BJ)": 10.18}, {"member": "e⁻ + Rh(MeCp)(C4H6) → Rh(MeCp)⁺ + 1,3-C4H6 + 2 e⁻ (X = MeCp, methylcyclopentadienyl)", "ωB97M-V": 9.44, "PBE0-D3(BJ)": 9.61, "r²SCAN-D4": 9.76, "B2GP-PLYP-D3(BJ)": 10.0}, {"member": "e⁻ + Rh(acac)(C4H6) → Rh(acac)⁺ + 1,3-C4H6 + 2 e⁻ (X = acac, acetylacetonato)", "ωB97M-V": 9.85, "PBE0-D3(BJ)": 9.94, "r²SCAN-D4": 10.11, "B2GP-PLYP-D3(BJ)": 10.42}], "agreement": {"margin": 0.05, "all methods": {"on_each_member's_sign": {"agree": 3, "disagree": 0}, "on_each_pair's_order": {"agree": 3, "disagree": 0}}, "PBE0-D3(BJ) against ωB97M-V": {"on_each_member's_sign": {"agree": 3, "disagree": 0}, "on_each_pair's_order": {"agree": 3, "disagree": 0}, "mean_difference": 0.153, "mean_absolute_difference_as_percent_of_the_mean_size": 1.6, "mean_absolute_difference_in_changes_between_members_as_percent_of_their_mean_size": 26.8}, "r²SCAN-D4 against ωB97M-V": {"on_each_member's_sign": {"agree": 3, "disagree": 0}, "on_each_pair's_order": {"agree": 3, "disagree": 0}, "mean_difference": 0.323, "mean_absolute_difference_as_percent_of_the_mean_size": 3.4, "mean_absolute_difference_in_changes_between_members_as_percent_of_their_mean_size": 31.7}, "B2GP-PLYP-D3(BJ) against ωB97M-V": {"on_each_member's_sign": {"agree": 3, "disagree": 0}, "on_each_pair's_order": {"agree": 3, "disagree": 0}, "mean_difference": 0.563, "mean_absolute_difference_as_percent_of_the_mean_size": 5.8, "mean_absolute_difference_in_changes_between_members_as_percent_of_their_mean_size": 2.4}}}, {"quantity": "the threshold at 0 K of dissociative attachment, with the electron on what remains, in eV", "methods_and_checks": ["A threshold is the least energy that an electron has to bring for the parts at rest, with no barrier or resonance calculated, and a negative one means that the step gives out energy. Single points in PySCF, in a triple-zeta basis with diffuse functions (quadruple zeta for CCSD(T)), on ωB97X-D3(BJ) structures, with a shared spin–orbit shift and, unless the value is vertical, zero-point energy. A member may never have been made. Each ion has the lowest form that any start reached. Other isomers weren't searched for, and may lie lower. Thresholds of attachment aren't checked against measurements."], "members": [{"member": "e⁻ + RhCp(C4H6) → RhCp⁻ + 1,3-C4H6 (X = Cp)", "ωB97M-V": 2.55, "PBE0-D3(BJ)": 2.65, "r²SCAN-D4": 2.74, "B2GP-PLYP-D3(BJ)": 3.14}, {"member": "e⁻ + Rh(MeCp)(C4H6) → Rh(MeCp)⁻ + 1,3-C4H6 (X = MeCp, methylcyclopentadienyl)", "ωB97M-V": 2.63, "PBE0-D3(BJ)": 2.73, "r²SCAN-D4": 2.8, "B2GP-PLYP-D3(BJ)": 3.22}, {"member": "e⁻ + Rh(acac)(C4H6) → Rh(acac)⁻ + 1,3-C4H6 (X = acac, acetylacetonato)", "note": "The methods disagree on the spin of Rh(acac)⁻: the quartet is lower in B2GP-PLYP-D3(BJ), by up to 0.12 eV. The relaxed Rh(acac)⁻ is taken as the doublet in every method. In ωB97M-V, Rh(acac)⁻ is a mixture of spins (⟨S²⟩ is 1.20, against 0.75 for a pure doublet), and no energy is corrected for that.", "ωB97M-V": 2.33, "PBE0-D3(BJ)": 2.48, "r²SCAN-D4": 2.64, "B2GP-PLYP-D3(BJ)": 3.02}], "agreement": {"margin": 0.05, "all methods": {"on_each_member's_sign": {"agree": 3, "disagree": 0}, "on_each_pair's_order": {"agree": 3, "disagree": 0}}, "PBE0-D3(BJ) against ωB97M-V": {"on_each_member's_sign": {"agree": 3, "disagree": 0}, "on_each_pair's_order": {"agree": 3, "disagree": 0}, "mean_difference": 0.117, "mean_absolute_difference_as_percent_of_the_mean_size": 4.7, "mean_absolute_difference_in_changes_between_members_as_percent_of_their_mean_size": 16.7}, "r²SCAN-D4 against ωB97M-V": {"on_each_member's_sign": {"agree": 3, "disagree": 0}, "on_each_pair's_order": {"agree": 3, "disagree": 0}, "mean_difference": 0.223, "mean_absolute_difference_as_percent_of_the_mean_size": 8.9, "mean_absolute_difference_in_changes_between_members_as_percent_of_their_mean_size": 46.7}, "B2GP-PLYP-D3(BJ) against ωB97M-V": {"on_each_member's_sign": {"agree": 3, "disagree": 0}, "on_each_pair's_order": {"agree": 3, "disagree": 0}, "mean_difference": 0.623, "mean_absolute_difference_as_percent_of_the_mean_size": 24.9, "mean_absolute_difference_in_changes_between_members_as_percent_of_their_mean_size": 33.3}}}]}